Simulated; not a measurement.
{"formula": "BiMnFeAmO6", "space_group": "P2_1", "property": "magnetic ground state among collinear orders", "method": {"name": "r²SCAN+U (U = 1.7 eV on Mn and 2.5 eV on Fe)", "program": "dft", "known_error": "On oxides and halides with a U in our tests, it told rightly whether a magnet has a net moment or is an antiferromagnet in 158 of 184, missed measured ordered moments by 0.3 μB on average, and gave an order to 10 of 11 that really have none."}, "notes": ["The moments are spins alone, and a site's is that within a sphere whose radius is about 0.4 of its atom's shortest bond.", "A label such as O3 counts that element's sites, in the structure's order.", "The values with spin–orbit coupling rest on a further run, with no atom moved and the spins started along c. All the others leave it out.", "Nearly all the compounds of Am from which the hull is built are copies of like elements' compounds, so a missing competing phase is likelier than usual.", "A partly filled 5f shell has several states in r²SCAN, and a calculation can end in one that is up to 0.1 eV per atom above the lowest, with another gap and another ranking of the magnetic orders. In our tests against measurement, r²SCAN bound trivalent americium too weakly, by about 0.8 eV for each Am atom, and tetravalent by 0.4. So it can make americium divalent where it really isn't.", "The moments on americium are the spins alone, without the orbital moment. In trivalent americium, the usual kind, the orbital moment cancels the spin, so americium may really have no moment.", "r²SCAN puts the filled 5f levels of americium too high and the empty ones too low, so the real gap may be much wider than r²SCAN's, as it was by 1.5 to 2 eV in our tests of three dioxides.", "With spin–orbit coupling a gap in r²SCAN+U is usually too narrow, so it needn't be nearer the real one than the gap without."], "caution": "Some of these results are doubtful; see the notes after them.", "values": {"magnetic_order": "ferrimagnetic", "kind_of_order_is_decided_in_this_method": true, "net_moment_μB_per_formula_unit": 1.0, "magnetisation_T": 0.099, "site_moments_μB": {"Mn": 2.74, "Fe": 3.33, "Am": -5.41, "O3": 0.05, "O5": 0.03, "O6": 0.04}, "with_spin_orbit": {"sizes_of_spin_moments_μB": {"Mn": 2.74, "Fe": 3.33, "Am": 5.22}, "net_spin_moment_μB_per_formula_unit": 1.17}, "without_it_on_the_same_k_points": {"sizes_of_spin_moments_μB": {"Mn": 2.74, "Fe": 3.33, "Am": 5.41}, "net_spin_moment_μB_per_formula_unit": 1.0}, "list_of_orders": [{"order": "the ground state's order (spins opposed in all of the Am–Mn pairs at 3.20 Å, all of the Am–Fe pairs at 3.23 Å, none of the Fe–Mn pairs at 3.89 Å and none at 3.92 Å)", "energy_meV_per_magnetic_atom": -3.3}, {"order": "spins opposed in all of the Am–Mn pairs at 3.20 Å, all of the Am–Fe pairs at 3.23 Å, none of the Fe–Mn pairs at 3.89 Å and all at 3.92 Å", "energy_meV_per_magnetic_atom": -1.1}, {"order": "spins opposed in half of the Am–Mn pairs at 3.20 Å, half of the Am–Fe pairs at 3.23 Å, none of the Fe–Mn pairs at 3.89 Å and none at 3.92 Å", "energy_meV_per_magnetic_atom": -0.6}, {"order": "parallel spins", "energy_meV_per_magnetic_atom": 0}, {"order": "Fe opposed to Mn and Am (spins opposed in none of the Am–Mn pairs at 3.20 Å, all of the Am–Fe pairs at 3.23 Å, all of the Fe–Mn pairs at 3.89 Å and all at 3.92 Å)", "energy_meV_per_magnetic_atom": 44}, {"order": "Fe and Am opposed to Mn (spins opposed in all of the Am–Mn pairs at 3.20 Å, none of the Am–Fe pairs at 3.23 Å, all of the Fe–Mn pairs at 3.89 Å and all at 3.92 Å)", "energy_meV_per_magnetic_atom": 52}]}, "structure": {"cell": {"a": 5.429, "b": 5.668, "c": 7.644, "beta": 89.22}, "sites": [["Bi", "2a", 0.2452, 0, 0.0009], ["Mn", "2a", 0.2519, 0.447, 0.2532], ["Fe", "2a", 0.248, 0.4468, 0.7501], ["Am", "2a", 0.2601, 0.8951, 0.5003], ["O", "2a", 0.0438, 0.7693, 0.787], ["O", "2a", 0.0788, 0.7403, 0.2135], ["O", "2a", 0.1676, 0.4686, 0.4952], ["O", "2a", 0.3424, 0.422, 0.0065], ["O", "2a", 0.4326, 0.16, 0.2933], ["O", "2a", 0.4568, 0.1286, 0.7072]], "relaxed_in": "r²SCAN+U (U = 1.7 eV on Mn and 2.5 eV on Fe)", "starting_structure": "a guess, made by putting other elements into another crystal's structure, with its cell estimated from like compounds, by learned potentials and a fit to DFT's volumes"}, "ground_state": {"method": "r²SCAN+U", "program": "dft", "energy_above_hull_meV_per_atom": 82}, "notes_on_the_results": {"notes": ["By their coarse meshes of k-points, the list's energies can be several meV off.", "Spins are opposed in all of the Am–Mn pairs at 3.17 Å and in all of the Am–Fe pairs at 3.18 Å. The pairs that O bridges at over 140° are Fe–O–Mn at 3.80 to 3.93 Å (148 to 153°), all parallel.", "This is the lowest state found from 44 collinear starts. The list's distances and energies, per Mn or Fe or Am atom, are from rougher runs with fewer k-points, on the structure relaxed from parallel spins. With the two compared states relaxed and with the full k-points, this state lies 19.4 meV per Mn or Fe or Am atom below parallel spins. The list leaves out further states, from +6.1 up.", "This order ends lower than in the list, after a relaxation that strains the crystal by up to 2.3% and shifts atoms by up to 0.05 Å.", "The electrons with a U may settle in several states, and this is the lowest that a search found in this cell."]}}